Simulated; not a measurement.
{"formula": "Pd2HfGa", "space_group": "Fm-3m", "property": "relaxed structure and formation energy", "method": {"name": "r²SCAN", "program": "dft", "known_error": "On alloys and other crystals with few anions or none in our tests, it missed measured formation enthalpies by 0.05 eV per atom and volumes by 1.5% on average. Its competing phases and elements may have used any of our builds. Put on one zero, their energies agreed within 0.13 meV per atom in nine of ten, but about one magnetic run in fifty ended in another state."}, "notes": ["The values with spin–orbit coupling rest on a further run, with no atom moved. All the others leave it out.", "The hull is built from a list of measured and predicted phases of these elements, in the same method. Most of those were relaxed by a learned potential and then loosely by DFT, which in a few left the potential's cell as it was.", "In our tests the cohesive energies of 22 transition metals missed by 0.4 eV per atom on average, and a compound carries its elements' errors in proportion.", "The states at the Fermi level are averaged over about 0.1 eV.", "The formation energy is relative to fcc Pd (ferromagnetic in r²SCAN, unlike the real metal; the moments lower that metal by about 10 meV per Pd atom), hcp Hf and α-Ga."], "values": {"formation_energy_eV_per_atom": -0.742, "energy_above_hull_meV_per_atom": 36, "cohesive_energy_eV_per_atom": 5.09, "band_gap_eV": 0.0, "states_at_fermi_level_per_eV_per_atom": 0.53, "unenhanced_sommerfeld_coefficient_mJ_per_K2_per_mol_of_atoms": 1.26, "density_g_per_cm3": 11.82, "volume_Å3_per_atom": 16.2, "magnetic_order": "none", "formation_energy_with_spin_orbit_eV_per_atom": -0.74, "band_gap_with_spin_orbit_eV": 0.0, "states_at_fermi_level_with_spin_orbit_per_eV_per_atom": 0.52, "dimensions_of_bonding": 3, "is_polar": false, "nearest_neighbours_Å": {"Pd–Ga": 2.76, "Pd–Hf": 2.76}, "neighbours": {"Pd": "4 Hf at 2.76 Å, 4 Ga at 2.76 Å and 6 Pd at 3.19 Å", "Hf": "8 Pd at 2.76 Å and 6 Ga at 3.19 Å", "Ga": "8 Pd at 2.76 Å and 6 Hf at 3.19 Å"}, "lowest_mixture_of_other_formulas": [{"formula": "HfPdGa", "space_group": "P-62c", "share_of_atoms": 0.5, "formation_energy_eV_per_atom": -0.749, "structure_is_from": "the Materials Project"}, {"formula": "HfPd3", "space_group": "P6_3/mmc", "share_of_atoms": 0.333, "formation_energy_eV_per_atom": -0.881, "structure_is_from": "the Materials Project"}, {"formula": "PdGa", "space_group": "P2_13", "share_of_atoms": 0.167, "formation_energy_eV_per_atom": -0.656, "structure_is_from": "the Materials Project"}], "energy_above_that_mixture_meV_per_atom": 36}, "structure": {"cell": {"a": 6.375}, "sites": [["Pd", "8c", 0.25, 0.25, 0.25], ["Hf", "4a", 0, 0, 0], ["Ga", "4b", 0.5, 0.5, 0.5]], "relaxed_in": "r²SCAN", "before_relaxation": {"source": "a calculated one from the Open Quantum Materials Database", "space_group": "I4/mmm", "cell": {"a": 4.395, "c": 6.875}, "sites": [["Pd", "4d", 0, 0.5, 0.25], ["Hf", "2a", 0, 0, 0], ["Ga", "2b", 0, 0, 0.5]]}}, "notes_on_the_results": {"notes": ["DFT reaches this structure both by itself and after a learned potential has taken the relaxation's first steps. No distortion of lower symmetry was looked for, except any that an order of spins or orbitals brings, so the crystal may be unstable against one.", "The crystal's relaxation began in space group I4/mmm with 4 atoms in the primitive cell, and ended within 0.03 Å of the higher symmetry of space group Fm-3m.", "Another structure of this formula, one from Alexandria in space group P6_3/mmc, lies 21 meV per atom below the crystal. That structure has a formation energy of −0.763 eV per atom and 16.8 Å³ per atom, and is listed with 8 atoms in its primitive cell. On its own mesh of k-points, that structure's gap is zero in r²SCAN.", "The relaxed crystal is itself among the listed phases, one built by analogy with a form of Pd₂HfAl.", "No lower state came from starting with parallel spins."]}, "run_times": {"relaxation_and_ground_state": ["The learned potential PET-MAD, first guess at the structure, which DFT may not use (4 atoms): 6 s on 4 vCPUs (AMD EPYC).", "r²SCAN single point, 5 runs (4 atoms): from 7 s (128 k-points, spin-polarised) to 9 s (8×8×8 k-mesh, spin-polarised, light settings) on 4 vCPUs (Intel Xeon), summing to 39 s.", "r²SCAN relaxation, 6 runs (4 atoms): from 10 s (6×6×6 k-mesh, 4 steps) to 49 s (600 k-points, spin-polarised, 11 steps) on 4 vCPUs (Intel Xeon), summing to 2.4 min.", "r²SCAN relaxation (4 atoms, 15×15×15 k-mesh, 7 steps): 19 s on 16 vCPUs (Intel Xeon).", "r²SCAN single point with band energies (4 atoms, 9×9×9 k-mesh, bands at 307 k-points): 12 s on 4 vCPUs (Intel Xeon).", "r²SCAN single point with density of states (4 atoms, 13×13×13 k-mesh): 19 s on 4 vCPUs (Intel Xeon).", "r²SCAN+SOC single point with density of states (4 atoms, 13×13×13 k-mesh): 17 s on 16 vCPUs (Intel Xeon).", "Together these used 24 vCPU-minutes."]}}